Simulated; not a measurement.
{"formula": "Ca4As2S", "space_group": "I-42d", "property": "elastic stiffness", "method": {"name": "r²SCAN, from the stresses under strains of about 1% with the atoms relaxed, at 0 K", "program": "dft", "known_error": "In our tests of r²SCAN on semiconductors and insulators without moments, the bulk modulus was typically 6% from the measured one (167 crystals), and the shear modulus 4%, mostly too high (57)."}, "notes": ["The constants are the independent ones, in Voigt's notation, with x along a and y in the plane of a and b.", "The first three moduli are a polycrystal's, as Hill's means of Reuss's and Voigt's bounds, and they give the sound speeds and the Debye temperature. The hydrostatic bulk modulus is a single crystal's, in the limit of zero pressure. The minimum conductivity is Cahill's estimate of what vibrations alone would carry in the same solid fully disordered, at high temperature, and isn't the crystal's.", "An elastically stable crystal can still have unstable vibrations.", "The remaining notes are on the crystal's structure and ground state.", "The gap in r²SCAN is typically 20 to 30% too narrow, by our tests."], "values": {"bulk_modulus_GPa": 47.3, "shear_modulus_GPa": 29.2, "young_modulus_GPa": 72.8, "poisson_ratio": 0.24, "elastically_stable": true, "elastic_constants_GPa": {"C11": 105, "C12": 22.3, "C13": 20.0, "C33": 91.7, "C44": 23.3, "C66": 24.6}, "density_g_per_cm3": 3.3, "hydrostatic_bulk_modulus_GPa": 47.2, "bulk_modulus_bounds_GPa": [47.2, 47.4], "shear_modulus_bounds_GPa": [28.3, 30.2], "universal_anisotropy_index": 0.36, "bulk_over_shear_modulus": 1.62, "young_moduli_along_x_y_z_GPa": [97.8, 97.8, 85.4], "linear_compressibilities_along_x_y_z_per_TPa": [6.58, 6.58, 8.04], "longitudinal_sound_speed_km_per_s": 5.11, "transverse_sound_speed_km_per_s": 2.98, "mean_sound_speed_km_per_s": 3.3, "debye_temperature_K": 338, "minimum_lattice_thermal_conductivity_W_per_m_K": 0.73}, "structure": {"cell": {"a": 8.803, "c": 8.877}, "sites": [["Ca", "16e", 0.0694, 0.1849, 0.3102], ["As", "8d", 0.3679, 0.25, 0.125], ["S", "4a", 0, 0, 0]], "relaxed_in": "r²SCAN", "starting_structure": "a calculated one from the Alexandria database"}, "ground_state": {"method": "r²SCAN", "program": "dft", "energy_above_hull_meV_per_atom": 17, "magnetic_order": "none"}, "run_times": {"this_property": ["r²SCAN relaxation in a fixed cell for the elastic constants, 4 runs (14 atoms, 4×4×4 k-mesh, 4 steps): 17 to 25 s each on 16 vCPUs (AMD EPYC), summing to 83 s.", "r²SCAN relaxation in a fixed cell for the elastic constants (14 atoms, 4×4×4 k-mesh, 3 steps): 28 s on 4 vCPUs (AMD EPYC).", "Together these used 24 vCPU-minutes."]}}